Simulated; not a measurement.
{"formula": "Na5TlSe4", "space_group": "P2_1/m", "property": "relaxed structure and formation energy", "method": {"name": "r²SCAN+rVV10", "program": "dft"}, "notes": ["A learned potential took the relaxation's first steps, and DFT finished it. No distortion of lower symmetry was looked for, except any that an order of spins or orbitals brings, so the crystal may be unstable against one.", "The values with spin–orbit coupling rest on a further run, with no atom moved. All the others leave it out.", "The hull is built from a list of measured and predicted phases of these elements, in the same method. Most of those were relaxed by a learned potential and then loosely by DFT, which in a few left the potential's cell as it was.", "Without spin–orbit coupling, which lowers free atoms of Tl, Pb, Bi and Po, the cohesive energy is too high.", "A label such as Na1 counts that element's sites, in the structure's order.", "The formation energy is relative to bcc Na, hcp Tl and trigonal Se.", "Our list of phases has no other structure of this formula, so none was compared.", "The gap in r²SCAN+rVV10 is typically 20 to 30% too narrow, by our tests."], "values": {"formation_energy_eV_per_atom": -1.052, "energy_above_hull_meV_per_atom": 0, "cohesive_energy_eV_per_atom": 2.93, "band_gap_eV": 1.33, "gap_is_direct": true, "least_direct_gap_eV": 1.33, "density_g_per_cm3": 4.06, "volume_Å3_per_atom": 25.97, "magnetic_order": "none", "formation_energy_with_spin_orbit_eV_per_atom": -1.051, "band_gap_with_spin_orbit_eV": 1.28, "least_direct_gap_with_spin_orbit_eV": 1.28, "dimensions_of_bonding": 3, "is_polar": false, "nearest_neighbours_Å": {"Tl–Se": 2.67, "Na–Se": 2.81}, "neighbours": {"Na1": "6 Se (2 at 3.02, 2 at 3.10 and 2 at 3.22 Å) [NaSe₆ octahedron, angles 83 to 97°]", "Na2": "6 Se at 2.99 to 3.50 Å [NaSe₆ octahedron, uneven bonds, angles 79 to 98°]", "Na3": "4 Se (1 at 2.81, 2 at 2.88 and 1 at 3.03 Å), 2 Na at 3.40 Å and 1 Tl at 3.40 Å [NaSe₄ tetrahedron, angles 99 to 116°]", "Na4": "4 Se (2 at 2.82, 1 at 2.85 and 1 at 2.98 Å), 2 Na at 3.40 and 3.42 Å and 1 Tl at 3.42 Å [NaSe₄ tetrahedron, angles 99 to 116°]", "Tl": "4 Se (1 at 2.67, 1 at 2.68 and 2 at 2.69 Å) and 3 Na (1 at 3.40 and 2 at 3.42 Å) [TlSe₄ tetrahedron]", "Se1 and Se3": "1 Tl at 2.68 to 2.69 Å and 6 Na at 2.81 to 3.25 Å", "Se2": "1 Tl at 2.67 Å and 6 Na (5 at 2.82 to 3.03 and 1 at 3.50 Å)"}, "lowest_mixture_of_other_formulas": [{"formula": "Na7Tl3Se8", "space_group": "P-1", "share_of_atoms": 0.6, "formation_energy_eV_per_atom": -0.897, "structure_is_by_analogy": true}, {"formula": "Na2Se", "space_group": "Fm-3m", "share_of_atoms": 0.4, "formation_energy_eV_per_atom": -1.253, "structure_is_from": "the Materials Project"}], "energy_above_that_mixture_meV_per_atom": -13}, "structure": {"cell": {"a": 6.97, "b": 9.23, "c": 8.073, "beta": 90.38}, "sites": [["Na", "2a", 0, 0, 0], ["Na", "2e", 0.0103, 0.25, 0.4826], ["Na", "2e", 0.3365, 0.25, 0.8353], ["Na", "4f", 0.3471, 0.5126, 0.3341], ["Tl", "2e", 0.6354, 0.25, 0.1704], ["Se", "2e", 0.2512, 0.25, 0.175], ["Se", "2e", 0.7707, 0.25, 0.8618], ["Se", "4f", 0.227, 0.5148, 0.6714]], "relaxed_in": "r²SCAN+rVV10", "before_relaxation": {"source": "a guess, made by putting other elements into another crystal's structure, and relaxing or resizing it with learned potentials", "space_group": "P2_1/m", "cell": {"a": 7.067, "b": 9.225, "c": 8.193, "beta": 91.05}, "sites": [["Na", "2a", 0, 0, 0], ["Na", "2e", 0.0176, 0.25, 0.472], ["Na", "2e", 0.3336, 0.25, 0.8351], ["Na", "4f", 0.3463, 0.5153, 0.3342], ["Tl", "2e", 0.6352, 0.25, 0.1723], ["Se", "2e", 0.255, 0.25, 0.173], ["Se", "2e", 0.7664, 0.25, 0.8693], ["Se", "4f", 0.2298, 0.5148, 0.6691]]}}, "notes_on_the_results": {"notes": ["Through its 6 Se, Na1 shares edges with 10 Na and 2 Tl, and corners with 10 Na (Na–Se–Na 122 to 166°) and 2 Tl. Through its 6 Se, Na2 shares edges with 11 Na and 1 Tl, and corners with 8 Na (Na–Se–Na 113 to 162°) and 4 Tl. Through their 4 Se, Na3 and Na4 each share edges with 5 Na and 1 Tl, and corners with 10 Na (Na–Se–Na 102 to 166°) and 2 Tl. Through its 4 Se, Tl shares edges with 6 Na, and corners with 12 Na.", "No moments survive from a start with parallel spins.", "The band gap is direct, at Γ."], "on_the_method": {"known_error": "On compounds with a large volume per atom in our tests, it missed measured formation enthalpies by 0.06 eV per atom and volumes by 1.7% on average. Its competing phases and elements may have used any of our builds. Put on one zero, their energies agreed within 0.13 meV per atom in nine of ten, but about one magnetic run in fifty ended in another state."}}, "run_times": {"relaxation_and_ground_state": ["The learned potential PET-MAD, first guess at the structure, which DFT may not use (20 atoms): 13 s on 4 vCPUs (Intel Xeon).", "r²SCAN+rVV10 single point, 2 runs (20 atoms): 14 s (72 k-points) and 19 s (24 k-points, spin-polarised) on 16 vCPUs (Intel Xeon).", "r²SCAN+rVV10 single point (20 atoms, 16 k-points): 28 s on 4 vCPUs (Intel Xeon).", "r²SCAN+rVV10 relaxation (20 atoms, 24 k-points, 5 steps): 15 s on 16 vCPUs (Intel Xeon).", "r²SCAN+rVV10 single point with band energies, 2 runs (20 atoms, 24 k-points): 10 s (bands at 5 k-points) and 17 s (bands at 64 k-points) on 16 vCPUs (Intel Xeon).", "r²SCAN+rVV10+SOC single point with band energies (20 atoms, 16 k-points, bands at 13 k-points): 23 s on 16 vCPUs (Intel Xeon).", "Together these used 29 vCPU-minutes."]}}